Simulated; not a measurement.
{"property": "capture of carriers at a defect's level", "host": "wurtzite GaN", "formula": "GaN", "space_group": "P6_3mc", "defect": "Ge on a site of Ga next to an interstitial N", "symbol": "Ge_Ga–N_i", "level": "(+2/+1)", "series": ["Capture at the levels of Ge_Ga–N_i in wurtzite GaN", "Capture at the (+2/+1) level of Ge_Ga in wurtzite GaN, alone and with a neighbouring defect", "Capture at the (+2/+1) level of N_i in wurtzite GaN, alone and with a neighbouring defect"], "method": "Every value is calculated by DFT, and not measured, in our plane-wave PAW DFT code. Each is under its method's name: the screened hybrid HSE06; DD-r²SCAN, which is r²SCAN with a share of 1/ε∞ = 0.184 of unscreened exact exchange; the middle-range hybrid HISS; or plain r²SCAN, whose gap is too narrow. The cell has 156 sites, on r²SCAN's lattice, with one mean-value k-point and smooth cutoffs centred on 480 eV (HSE06 and HISS) and 510 eV (DD-r²SCAN and r²SCAN). Each charge's start came from a search of many sites, shapes and spins in r²SCAN and HSE06, on an earlier build. HSE06 relaxed those starts. To find two states that a downhill path joins, one charge's structure is then given the other charge and relaxed. Each method relaxed both states at those spins, and followed each along the line through the minima, with closed shells kept unpolarised. Lower electronic states were searched for at both minima's structures, and not at the other points. The points take a looser SCF tolerance than the default, which moved a test's energy by under 0.2 meV. Where the carrier leaves its orbital on the defect, the difference of the two curves is extended as a straight line. Levels have Kumagai and Oba's correction (Phys. Rev. B 89, 195205), and count from that method's own band edges. The ions beyond the cell are added, as a second vibration that a point charge displaces, to the relaxation energies, Huang–Rhys factors, light, barriers and cross-sections. Cross-sections follow Alkauskas, Yan and Van de Walle (Phys. Rev. B 90, 075202), on each method's anharmonic curves. All take HSE06's electron–phonon coupling with the bands within 26 meV of the edge, uncorrected for the cell's charge, and a point charge's Sommerfeld factor at HSE06's harmonic mean mass. That analysis is by our own code. There is no spin–orbit coupling, dispersion term, vibrational entropy or narrowing of the gap by vibrations.", "lab_check": {"result": "This kind missed most of the marks that were set before it was compared with measurements. Only its levels passed. The figures are HSE06's, mostly for Si, Ge and GaN, and no gate oxide or silicon nitride was checked.", "levels": "Passed in HSE06 and DD-r²SCAN, and missed in the other two. 55 of 57 were found, and missed by 0.13 eV on average (10% of the gap), and by up to 0.67. DD-r²SCAN's missed by 0.13, HISS's by 0.18 and r²SCAN's by 0.28. Differences within a host missed by 0.14 eV, which is 90% of their mean size, though those over 0.2 eV had the right sign in 93% of pairs. The only three in oxides (Ga₂O₃ and ZnO) were all about 0.4 eV too shallow (34 to 71% of their depth). HSE06's gaps of GaN and AlN are 8% too narrow, and the other hybrids' 5 to 16% too wide. Oxides' gaps may be further off.", "relaxation_energies": "Missed. 20 were too large by 0.17 eV on average (53% of the measured mean), as an offset and not a factor, and the other hybrids' were larger still. In GaN about 0.07 eV of that comes from how the measured ones are defined. Changes within a host were good to 28%, and those over 0.1 eV had the right sign in 96% of pairs. Ten phonon energies were 37% too low, largely as they leave out the ions beyond the cell.", "light": "Missed. All 16 energies were too low, by 0.45 eV on average (17%; DD-r²SCAN's missed by 12% and HISS's by 11%) and by up to 1.3 in ZnO, though changes over 0.2 eV within a host all had the right sign. Ten widths in GaN were within 11% on average, but their order was unreliable.", "cross_sections": "Missed badly. 30 of 44 got a value. The 16 that release under three times their relaxation energy were off by a median factor of 10, and by up to 10⁵. The other 14 were off by a median factor of about 6,000, and by up to 10¹⁰ or more, nearly all too low, as were all 7 at attractive centres.", "barriers": "Missed. The cross-sections' own had a value for only 11, which missed by 0.02 eV on average, or as much as their size. Of the 16 classical barriers on the curves, 8 were under 0.1 eV, and the rest were 0.12 to 2.3 eV. So a high barrier or a small cross-section here doesn't show that the real capture is slow."}, "known_error": "A random sample, of 69 levels of 25 defects, was repeated in HSE06 in a cell about twice as large, at one k-point. In gaps over 2 eV the levels moved by 0.3% of the gap on average, the relaxation energies by 1.5% of their mean and the barriers by 5% of theirs. In narrower gaps those were 1.3%, 7% and 27%, the last mostly in a few cases. Cross-sections typically moved under twofold, but at worst by over 10⁵ (in Ge). By the later, fuller set of those repeats, about one in nine distances between the minima, and one in seven Huang–Rhys factors, moved by 10% or more. Searching 26 crossings in all coordinates changed their barriers by about 20% of their mean, and lowered 5 by over 0.1 eV. In a small cell, VASP's HSE06 repeated 172 sums of the two relaxation energies to 0.3% of their mean in the wider gaps, and to 0.5% in the narrower. In one more it ended in another electronic state, and was 55% higher. A barrier that rests on an extended curve is rough. Searching 61 defects again, with three times the random moves, found a lower state at 7 of their 183 stable charges (4%).", "definitions": "Q is the mass-weighted distance along the straight line from the higher charge's minimum (x = 0) to the lower's (x = 1). A charge's relaxation energy is its energy at the other's structure above its own minimum. Its phonon energy is from the cell's curvature along Q about that minimum, and its Huang–Rhys factor counts the phonons in its relaxation. A barrier on the curves is the least classical energy at which the two states meet, with the carrier at its band's edge. Tunnelling or a crossing off the line can make a real activation energy far lower, and a repulsive centre's field adds to it. Marcus's is (released − λ)²/4λ, for the mean relaxation energy λ, where the two are within twofold. A capture is inverted if it releases more than the final charge's relaxation energy. Light's energies are vertical ones, between the level and that band's edge. They're given where they lie in the gap and both charges keep the carrier on the defect, and don't show that it glows. A width is at half height, for a Gaussian. It takes one vibration along the line for all those in the cell, and so is narrower than they would give wherever soft and stiff ones both take part. A cross-section is for direct capture by many phonons alone, into one final structure, and is the coefficient over √(3kT/m), with the density-of-states mass. It leaves out capture through excited or hydrogen-like states, other vibrations, Auger capture and light, so a real one can be far larger. The carrier is taken to be in its band, though many oxides trap holes by themselves. A host's atom between the sites, with an empty site beside it, has sometimes just swung aside by about 1 Å, with its bonds whole. A small v is a vacancy.", "notes_with_values_in_HSE06_unless_they_name_another_method": ["Some of these results are doubtful; see the notes after them."], "band_gap_eV": {"HSE06": 3.21, "DD-r²SCAN": 3.69, "HISS": 4.06, "r²SCAN": 2.36}, "level_above_valence_band_eV": {"HSE06": 1.16, "DD-r²SCAN": 1.43, "HISS": 1.5, "r²SCAN": 0.67}, "distance_between_the_minima_u½Å": {"HSE06": 1.91, "DD-r²SCAN": 1.68, "HISS": 1.59, "r²SCAN": 1.85}, "longest_move_of_an_atom_Å": {"HSE06": 0.1, "DD-r²SCAN": 0.1, "HISS": 0.1, "r²SCAN": 0.09}, "part_of_each_relaxation_energy_from_ions_beyond_the_cell_eV": 0.14, "states": [{"charge": 2, "net_spin_μB": 2, "structure_in_HSE06": "One Ge lies 0.34 Å from a 4-fold site of Ga, with 4 N at 1.84 to 1.90 Å. One N lies 0.63 Å from a 4-fold site of N, with 1 N at 1.25 Å and 2 Ga at 1.98 Å. Those two atoms are 2.70 Å apart. Of the host's other atoms, these have drawn apart: Ga–N from 1.95 to 2.71 Å and Ga–N from 1.95 to 2.71 Å.", "relaxation_energy_eV": {"HSE06": 0.81, "DD-r²SCAN": 0.82, "HISS": 0.89, "r²SCAN": 0.72}, "phonon_energy_meV": {"HSE06": 39, "DD-r²SCAN": 45, "HISS": 50, "r²SCAN": 38}, "Huang_Rhys_factor": {"HSE06": 19.0, "DD-r²SCAN": 17.0, "HISS": 17.0, "r²SCAN": 17.0}}, {"charge": 1, "net_spin_μB": 1, "structure_in_HSE06": "One Ge lies on a 4-fold site of Ga, with 4 N at 1.80 to 1.88 Å. One N lies 0.68 Å from a 4-fold site of N, with 1 N at 1.33 Å, 1 Ge at 1.80 Å and 1 Ga at 1.91 Å. Those two atoms are 1.80 Å apart. Of the host's other atoms, these have drawn apart: N–Ga from 1.95 to 2.64 Å.", "relaxation_energy_eV": {"HSE06": 0.85, "DD-r²SCAN": 0.88, "HISS": 0.95, "r²SCAN": 0.77}, "phonon_energy_meV": {"HSE06": 42, "DD-r²SCAN": 48, "HISS": 53, "r²SCAN": 41}, "Huang_Rhys_factor": {"HSE06": 19.0, "DD-r²SCAN": 17.0, "HISS": 17.0, "r²SCAN": 17.0}}], "electron_capture": {"reaction": "Ge_Ga–N_i(+2) + e⁻ → Ge_Ga–N_i(+1)", "centre": "attractive", "energy_released_eV": {"HSE06": 2.05, "DD-r²SCAN": 2.26, "HISS": 2.56, "r²SCAN": 1.69}, "barrier_rests_on_an_extended_curve_in": "HSE06, DD-r²SCAN, HISS and r²SCAN", "Marcus's_barrier_eV": {"HSE06": 0.45, "DD-r²SCAN": 0.59, "HISS": 0.74, "r²SCAN": 0.3}, "emitted_light_eV": {"HSE06": 1.2, "DD-r²SCAN": 1.38, "HISS": 1.62, "r²SCAN": 0.92}, "its_width_at_0_K_eV": {"DD-r²SCAN": 0.51, "HISS": 0.55}, "absorbed_light_that_frees_the_carrier_eV": {"HSE06": 2.86, "DD-r²SCAN": 3.09, "HISS": 3.45}, "doubts_on_the_cross_section": "An attractive centre often captures much faster through its hydrogen-like states.", "direct_multiphonon_cross_section_at_300_K_cm²": {"HSE06": 1.1e-18, "DD-r²SCAN": 5e-20, "HISS": 5.1e-21, "r²SCAN": 2.1e-17}, "its_range_among_the_hybrids_in_decades": 2.3, "in_HSE06": {"coupling_eV_per_u½Å": 0.0093, "coupling_taken_at": "Ge_Ga–N_i(+1)", "Sommerfeld_factor_at_300_K": 15.0, "coefficient_at_300_K_cm³_per_s": 2.8e-11, "cross_section_cm²": {"150 K": 3.8e-19, "450 K": 3.7e-18}, "its_activation_energy_near_300_K_eV": 0.07}}, "hole_capture": {"reaction": "Ge_Ga–N_i(+1) + h⁺ → Ge_Ga–N_i(+2)", "centre": "repulsive", "energy_released_eV": {"HSE06": 1.16, "DD-r²SCAN": 1.43, "HISS": 1.5, "r²SCAN": 0.67}, "barrier_on_the_curves_eV": {"HSE06": 0.04, "r²SCAN": 0.0}, "Marcus's_barrier_eV": {"HSE06": 0.03, "DD-r²SCAN": 0.1, "HISS": 0.09, "r²SCAN": 0.0}, "emitted_light_eV": {"HSE06": 0.35, "DD-r²SCAN": 0.6, "HISS": 0.6}, "its_width_at_0_K_eV": {"DD-r²SCAN": 0.48}, "absorbed_light_that_frees_the_carrier_eV": {"HSE06": 2.02, "DD-r²SCAN": 2.31, "HISS": 2.44, "r²SCAN": 1.44}, "direct_multiphonon_cross_section_at_300_K_cm²": {"HSE06": 1.8e-19, "DD-r²SCAN": 4.7e-20, "HISS": 5.2e-20}, "its_range_among_the_hybrids_in_decades": 0.6, "in_HSE06": {"coupling_eV_per_u½Å": 0.016, "coupling_taken_at": "Ge_Ga–N_i(+1)", "Sommerfeld_factor_at_300_K": 0.0056, "coefficient_at_300_K_cm³_per_s": 1.8e-12, "cross_section_cm²": {"150 K": 2.8e-20, "450 K": 4.7e-19}, "its_activation_energy_near_300_K_eV": 0.06}}, "agreement_between_methods": {"the_level_lies": {"in the gap's lower half": "HSE06, DD-r²SCAN, HISS and r²SCAN"}, "the_lower_barrier_on_the_curves_is": {"the hole's": "HSE06, DD-r²SCAN, HISS and r²SCAN"}, "the_electron's_capture_is": {"inverted": "HSE06, DD-r²SCAN, HISS and r²SCAN"}, "the_hole's_capture_is": {"inverted": "HSE06, DD-r²SCAN and HISS", "not inverted": "r²SCAN"}, "range_of_λ_among_the_hybrids_as_percent_of_its_mean": 10}, "atoms_in_HSE06": {"orbital_that_takes_the_carrier": "By Löwdin's projections at x = 0.5 and one k-point, which can make like atoms differ, it has 37% on N2 (mostly p) and 33% on N1 (mostly p), and 2% on the half of the atoms that is furthest from the defect.", "bonds_and_near_distances_that_change_most_Å_from_+2_to_+1": ["Ge1–N2 1.901 → 1.803", "Ga3–N2 2.010 → 1.914", "Ga2–N1 1.979 → 1.887", "Ga1–N1 1.979 → 1.897", "N1–N2 1.255 → 1.329", "Ga2–N6 1.899 → 1.933"], "columns": "atom | place at x = 0, in Å from the defect's middle | move to x = 1, in Å | moments at x = 0 and 1, in μB | Bader charges likewise", "nearest_atoms": ["Ge1 | -0.27 0.15 -1.32 | -0.04 -0.03 0.08 | 0.08 0.04 | 2.13 2.13", "N1 | 0.27 -0.15 1.32 | 0.00 -0.01 0.04 | 0.77 0.46 | -0.63 -0.85", "N2 | -0.59 0.34 0.55 | -0.01 0.07 -0.02 | 0.66 0.26 | -0.72 -1.00", "N3 | -1.82 1.05 -1.73 | -0.01 0.01 -0.02 | 0.02 0.01 | -1.66 -1.67", "N4 | 1.34 1.00 -1.64 | -0.03 -0.02 0.00 | 0.01 0.01 | -1.66 -1.67", "N5 | -0.20 -1.66 -1.64 | 0.01 -0.02 -0.01 | 0.01 0.00 | -1.66 -1.67", "Ga1 | 1.70 1.14 1.76 | -0.08 -0.04 0.03 | 0.06 0.03 | 1.70 1.70", "Ga2 | -0.14 -2.04 1.76 | 0.04 0.06 -0.06 | 0.06 0.03 | 1.70 1.70", "Ga3 | -2.05 1.18 1.65 | 0.07 0.01 -0.05 | 0.05 0.03 | 1.69 1.71", "N6 | -0.19 -1.78 3.64 | 0.01 -0.01 -0.02 | 0.03 0.03 | -1.67 -1.67"]}, "curves_in_HSE06": {"columns": "x | Q in u½Å | the cell's energy in eV above its own minimum, of Ge_Ga–N_i(+2) | of Ge_Ga–N_i(+1). Brackets mark a point that the curve leaves out, as one charge's electrons are changing their state there or before it, and a dash one that wasn't obtained.", "points": ["-2.01 | -3.83 | 2.590 | –", "-1.46 | -2.79 | 1.394 | –", "-0.95 | -1.82 | 0.597 | (2.337)", "-0.46 | -0.87 | 0.139 | (1.360)", "0.00 | 0.00 | 0.000 | (0.710)", "0.25 | 0.48 | 0.042 | 0.419", "0.50 | 0.95 | 0.167 | 0.188", "0.75 | 1.43 | 0.377 | 0.048", "1.00 | 1.91 | 0.669 | 0.000", "1.43 | 2.73 | 1.362 | 0.144", "1.88 | 3.58 | (2.290) | 0.605", "2.33 | 4.44 | – | 1.404", "2.80 | 5.33 | – | 2.602"]}, "host_crystal": {"primitive_cell_Å": ["3.1839 0.0000 0.0000", "-1.5920 2.7574 0.0000", "0.0000 0.0000 5.1846"], "supercell_matrix": [[3, -1, 1], [-2, -3, 2], [1, -2, -2]], "nearest_image_Å": 12.6, "means_over_directions_in_r²SCAN": {"optical_permittivity": 5.43, "static_permittivity": 9.95, "mean_longitudinal_optical_phonon_meV": 91}, "masses_of_one_band_and_valley_in_HSE06": {"electron": {"density_of_states": 0.2, "harmonic_mean": 0.2}, "hole": {"density_of_states": 1.4, "harmonic_mean": 0.51}}}, "notes_on_the_results": {"notes_with_values_in_HSE06_unless_they_name_another_method": ["In the search for starts this pair at +2 lay above its separated parts at every Fermi level, so there it isn't bound, and would last only while they can't move.", "In HSE06 and r²SCAN the carrier changes its orbital on the defect between the minima. The curves keep to one orbital, so barriers beyond that change are less sure."]}, "run_times": ["HSE06 relaxation and search for lower electronic states in our DFT code, 3 runs (157 atoms): 22 to 35 s each on one H100.", "HSE06 in our DFT code: both charges' relaxations, the points of both curves, and the searches for lower electronic states (157 atoms): 304 s on one H100.", "HSE06 relaxation of the perfect supercell, and band edges in the primitive cell, in our DFT code (156 atoms): 19 s on one H200.", "HSE06 electron–phonon couplings with the band edges in our DFT code (157 atoms): 165 s on one H100.", "DD-r²SCAN in our DFT code: both charges' relaxations, the points of both curves, and the searches for lower electronic states (157 atoms): 266 s on one H100.", "DD-r²SCAN relaxation of the perfect supercell, and band edges in the primitive cell, in our DFT code (156 atoms): 17 s on one H200.", "HISS in our DFT code: both charges' relaxations, the points of both curves, and the searches for lower electronic states (157 atoms): 308 s on one H100.", "HISS relaxation of the perfect supercell, and band edges in the primitive cell, in our DFT code (156 atoms): 28 s on one H200.", "r²SCAN in our DFT code: both charges' relaxations, the points of both curves, and the searches for lower electronic states (157 atoms): 1,428 s on 32 vCPUs (AMD EPYC 9755).", "r²SCAN relaxation of the perfect supercell, and band edges in the primitive cell, in our DFT code (156 atoms): 12 s on one H200."]}